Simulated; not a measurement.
{"formula": "Ba2SrCr2O6", "space_group": "I4/mmm", "property": "effective masses", "method": {"name": "r²SCAN+U without spin–orbit coupling or phonons, as the bare bands' conductivity masses, averaged over each edge's carriers at 300 K", "program": "The DFT code and BoltzTraP2 26.3.1"}, "notes": ["A carrier's mass is the harmonic mean over directions.", "The distance to the next band is the least at one k-point, among the states within 0.1 eV of the edge.", "The moments are held in their order, which a real crystal may have lost at 300 K. Another order, even of nearly the same energy, can halve or double a heavy mass.", "Values are capped at 50 mₑ. A heavier mass is only rough, and the interpolation's noise can make it far too light.", "These masses can depend strongly on the U, and with the same U two codes differed by a quarter in one of our tests. Real carriers in such a crystal may hop as small polarons, which are left out.", "Coordinates of k are in the reciprocal axes of the conventional cell.", "The remaining notes are on the crystal's structure and ground state.", "In our tests on oxides, the gap in r²SCAN with a U missed measured ones by 0.5 eV on average, and was about as often too wide as too narrow.", "r²SCAN+U can choose the wrong magnetic order, or give one to a crystal that really has none."], "caution": "Some of these results are doubtful; see the notes after them.", "structure": {"cell": {"a": 3.963, "c": 20.63}, "sites": [["Ba", "4e", 0, 0, 0.1793], ["Sr", "2a", 0, 0, 0], ["Cr", "4e", 0, 0, 0.4032], ["O", "4e", 0, 0, 0.3119], ["O", "8g", 0, 0.5, 0.0813]], "relaxed_in": "r²SCAN+U (U = 1 eV on Cr)", "starting_structure": "a calculated one from the Open Quantum Materials Database"}, "values": {"electron_mass_mₑ": 0.84, "electron_masses_by_direction_mₑ": {"in the ab plane": 0.56, "along c": "over 50"}, "electron_density_of_states_mass_mₑ": 1.7, "effective_density_of_conduction_states_at_300_K_per_cm3": 5.5e+19, "conduction_bottom_at": "zone-boundary point k = (0.5, 0.5, 0)", "distance_to_the_next_conduction_band_of_its_spin_eV": 2.25, "hole_mass_mₑ": 4.0, "hole_masses_by_direction_mₑ": {"in the ab plane": 2.7, "along c": "over 50"}, "hole_density_of_states_mass_mₑ": 5.1, "effective_density_of_valence_states_at_300_K_per_cm3": 2.9e+20, "valence_top_at": "zone-boundary point k = (0.5, 0.5, 0)", "distance_to_the_next_valence_band_of_its_spin_eV": 0.1}, "ground_state": {"method": "r²SCAN+U", "program": "dft", "energy_above_hull_meV_per_atom": 18, "magnetic_order": "antiferromagnetic", "kind_of_order_is_decided_in_this_method": false}, "notes_on_the_results": {"notes": ["Electrons, whose edge lies at the zone-boundary point k = (0.5, 0.5, 0): 0.56 mₑ in the ab plane and 6500 along c, with a harmonic mean of 0.84. Their density-of-states mass, with all bands and valleys, is 1.70 mₑ. At the edge's own wavevector, the next band of its spin lies 2.35 eV higher. Among the states within 0.1 eV of the edge, that vertical distance falls to about 2.25 eV.", "Holes, whose edge lies at the zone-boundary point k = (0.5, 0.5, 0): 2.69 mₑ in the ab plane and 2700 along c, with a harmonic mean of 4.04. Their density-of-states mass, with all bands and valleys, is 5.15 mₑ. At the edge's own wavevector, the next band of its spin lies 0.10 eV lower. Among the states within 0.1 eV of the edge, that vertical distance is no smaller.", "The gap of these bands, 0.72 eV, is well under HSE06's, 2.00, but HSE06 can overstate the gaps of such compounds, so either may be the nearer.", "The remaining notes are on the crystal's structure and ground state.", "The magnetic order is undecided, since the lowest states are too close to rank with confidence.", "The gap depends on the order: in r²SCAN+U and on the same k-points, another state, with a net moment of 6.0 μB per formula unit, has a gap that is 0.46 eV narrower."], "on_the_method": {"known_error": "We have no test on magnets or on bands as narrow as its holes', whose masses depend strongly on the functional and the U, and whose real carriers often hop as small polarons."}}, "run_times": {"this_property": ["r²SCAN+U single point with band energies, 5 runs (11 atoms, 256 k-points, spin-polarised): from 14 s (bands at 45 k-points) to 48 s (bands at 320 k-points) on 16 vCPUs (AMD EPYC), summing to 2.5 min.", "BoltzTraP2, band interpolation and Boltzmann transport (11 atoms, 8 bands, 294 irreducible k-points): 7 s on 4 vCPUs (AMD EPYC).", "Together these used 41 vCPU-minutes."]}}